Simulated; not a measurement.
{"formula": "Mg11In9Ga4", "space_group": "Cmmm", "property": "Bader charges", "method": {"name": "r²SCAN, with Bader's analysis of the density", "program": "our DFT code", "known_error": "In our tests on over 100 crystals, our DFT code's and VASP's mean charges of an element differed by 0.01 e in the median, and by about 0.3 e at most, in perchlorates, where our DFT code's match a calculation with all the electrons."}, "notes": ["Sites are numbered by element in the order of the structure's list, and are given only where an element's atoms differ by 0.05 e or more.", "A Bader charge is not an oxidation state: in a salt it's usually smaller, and in an alloy it also counts how the atoms share the space.", "Our own script averages the atoms' charges, and gives any maximum of the density on a bond between two like atoms of a non-metal or metalloid to those atoms.", "Electrons between the atoms, as in an electride, count as an atom's unless the density has a maximum there."], "caution": "The crystal's structure or ground state is in some doubt; see the notes after the results.", "values": {"mean_charges_e": {"Mg": 1.47, "In": -1.1, "Ga": -1.55}, "charges_of_unlike_sites_e": {"Mg1": 1.46, "Mg2": 1.51, "Mg3": 1.38, "Mg4": 1.51, "Mg5": 1.47, "In1": -0.47, "In2": -1.15, "In3": -1.22}, "mean_basin_volumes_Å3": {"Mg": 7.7, "In": 34.6, "Ga": 30.9}}, "structure": {"cell": {"a": 14.687, "b": 21.783, "c": 3.253}, "sites": [["Mg", "2a", 0, 0, 0], ["Mg", "4g", 0.3005, 0, 0], ["Mg", "4i", 0, 0.1559, 0], ["Mg", "4i", 0, 0.373, 0], ["Mg", "8p", 0.2304, 0.1785, 0], ["In", "2c", 0.5, 0, 0.5], ["In", "8q", 0.1043, 0.2632, 0.5], ["In", "8q", 0.1401, 0.0743, 0.5], ["Ga", "8q", 0.1559, 0.3975, 0.5]], "relaxed_in": "r²SCAN", "starting_structure": "a calculated one from the Alexandria database"}, "ground_state": {"method": "r²SCAN", "program": "our DFT code", "energy_above_hull_meV_per_atom": 38, "magnetic_order": "none"}, "notes_on_the_results": {"notes": ["The remaining notes are on the crystal's structure and ground state.", "Started from a learned potential's guess instead, DFT relaxes the crystal into another form, with space group Cmmm and 21.66 Å³ per atom, which is 8 meV per atom lower, and which the energy above the hull doesn't count."]}, "run_times": {"this_property": ["Our DFT code, r²SCAN single point with Bader charges (24 atoms, 192 k-points): 33 s on 16 vCPUs (Intel Xeon)."]}}